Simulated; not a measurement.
{"formula": "Ca2Pt4InSi3", "space_group": "P-4m2", "property": "orbital make-up of the electronic states", "method": {"name": "r²SCAN, with Löwdin's projections of the states", "program": "our DFT code", "known_error": "In our tests on 61 crystals, our DFT code and VASP agreed within 0.05 eV on a centre and 1 point on a share nine times in ten, but another choice of orbitals often changes a share by 10 to 60% of itself, and typically moves a centre by 0.1 eV, or by 0.3 for an early metal's d and 0.7 for a metal's p."}, "notes": ["Our DFT code projects the states on free atoms' orbitals, made orthogonal by Löwdin's method, and our own script averages over energy, so counts and shares are approximate.", "A shell's centre is the mean energy of the middle 80% of its filled states, over all its element's atoms, and its marks are the means around their 10% and 90% points. Its count includes its share of the bonds, so a formally empty shell has one too.", "Energies are from the Fermi level, and states are counted down to −12 eV, or −17 for In 5s, In 5p and Si 3p. A shell may have gaps between its marks, so its centre is a mean and needn't be a level. Weight in a distant band can pull a mark far out, and the centre too.", "Densities of states are of both spins, and are converged to about 5%, except beside narrow peaks and in dips. Those at the Fermi level are averaged over about 0.1 eV, so beside a steep edge they take in its tail.", "The rest of the states lies in shells that aren't named, such as most elements' outer s, or in no orbital, as between the atoms. Most metals' empty p shells aren't projected on, so their neighbours' counts and shares take in part of that weight.", "The empty d shell of Ca is projected on for the shares, and not for the counts.", "The d shell of Ca is wide enough to take in part of the neighbours' states, so its weight at the Fermi level can be too high.", "These states are calculated without spin–orbit coupling, which would split In 5p and Pt 5d."], "structure": {"cell": {"a": 4.224, "c": 10.35}, "sites": [["Ca", "2g", 0, 0.5, 0.2439], ["Pt", "1a", 0, 0, 0], ["Pt", "1b", 0.5, 0.5, 0], ["Pt", "2g", 0, 0.5, 0.6517], ["In", "1c", 0.5, 0.5, 0.5], ["Si", "1d", 0, 0, 0.5], ["Si", "2g", 0, 0.5, 0.8774]], "relaxed_in": "r²SCAN", "starting_structure": "a calculated one from the Alexandria database"}, "values": {"filled_shells": {"Pt 5d": {"electrons_per_atom": 9.1, "centre_eV": -4.04, "lower_mark_eV": -6.0, "upper_mark_eV": -2.2}, "In 5s": {"electrons_per_atom": 1.2, "centre_eV": -6.36, "lower_mark_eV": -9.9, "upper_mark_eV": -1.5}, "In 5p": {"electrons_per_atom": 2.3, "centre_eV": -3.93, "lower_mark_eV": -9.0, "upper_mark_eV": -0.4}, "Si 3p": {"electrons_per_atom": 3.0, "centre_eV": -4.01, "lower_mark_eV": -6.8, "upper_mark_eV": -0.6}}, "states_at_the_fermi_level_per_eV_per_atom": 0.44, "mean_states_per_eV_per_atom_in_ranges_from_the_fermi_level": {"−1.5 to 0 eV": 0.41, "−0.3 to 0 eV": 0.5, "0 to 0.3 eV": 0.4, "0 to 1.5 eV": 0.37}, "shares_at_the_fermi_level_percent": {"Si 3p": 30, "Pt 5d": 29, "Ca 3d": 17, "In 5p": 9, "In 5s": 1, "the rest": 13}, "states_at_the_fermi_level_per_eV_per_atom_of_its_element": {"Ca 3d": 0.37, "Pt 5d": 0.33, "In 5s": 0.046, "In 5p": 0.41, "Si 3p": 0.45}}, "ground_state": {"method": "r²SCAN", "program": "our DFT code", "energy_above_hull_meV_per_atom": 52, "magnetic_order": "none"}, "notes_on_the_results": {"notes": ["Within 1.5 eV of the Fermi level the density of states, per eV and atom and averaged over about 0.1 eV, is highest (0.64) at −0.45 eV. It stays above half of that from −0.68 to +1.43 eV. Within 1.5 eV of the Fermi level it is lowest (0.29) at the upper end of that range."]}, "run_times": {"this_property": ["Our DFT code, r²SCAN single point with density of states, 2 runs (10 atoms, 324 k-points, 1,792-point k-mesh for the density of states): 25 to 29 s each on 16 vCPUs (AMD EPYC).", "Of these, the runs added for the analysis of the shells (methods run: r²SCAN) used 6.7 vCPU-minutes.", "Of these, the runs added for the analysis of the Fermi level (methods run: r²SCAN) used 7.7 vCPU-minutes.", "A calculation may also rest on runs that weren't added for it."]}}